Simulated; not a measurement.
{"formula": "Nb3Cr3C", "space_group": "Fd-3m", "property": "lattice thermal conductivity", "of": {"temperature_K": 300}, "method": {"name": "the phonons' Boltzmann equation with three-phonon, four-phonon and isotope scattering but none by electrons, and wave-like tunnelling between branches, on forces from r²SCAN", "program": "The DFT code, phono3py 4.13 and FourPhonon 1.3, with our own scripts for the force constants", "known_error": "In our test on six metals, against the lattice's part in published calculations that have the electrons' scattering, three came within 15% and three were about 2 to 4 times too high, and four carbides and nitrides that we checked for their high values were 4 to 9 times too high."}, "notes": ["The crystal is taken as perfectly ordered, and any mixing of its elements on one kind of site, as in a solid solution, would usually lower the conductivity, and greatly if their masses differ widely.", "The conductivity is a mean over directions, for the perfect lattice as it is at 0 K, whether or not that survives to this temperature.", "The force constants were fitted to the forces in 28 randomly displaced supercells, without the long-range forces of Born charges, which need a gap.", "In r²SCAN the crystal has no gap, or one of under 0.1 eV. Heat that electrons carry, which is most of a good metal's, is left out, and so is their scattering of phonons. In our test, InAs, InSb and black phosphorus, whose calculated gaps are under 0.1 eV, came within 13% of their measured conductivities. Cu, TiC and θ-TaN came within 15% of the lattice's part in published calculations that have that scattering, but W was 4 times as high. Al was about 2 to 3.5 times as high as published even without it. TiN, HfN, TaC and NbC, which were checked for their high values, were 4 to 9 times as high as published lattice parts.", "The strongest bonds set the cubic forces' share, which says little of a loosely held atom.", "The carriers' medians are weighted by the heat that each mode carries, and that of the free path needn't be the product of the other two. These medians follow whichever modes still carry the heat, so more scattering can raise them.", "Branches are counted from the lowest at each wavevector.", "The phonons' mesh has 125 wavevectors, and a listed mode's share of the heat is that of all its equivalent wavevectors together. The modes nearest Γ also stand for the longer waves that the mesh misses, so their shares, and those of the lowest frequencies, depend on the mesh.", "Tunnelling between branches is in the conductivity, and is left out of the shares of the heat and of the medians. Tunnelling isn't calculated again for any figure in grains, with one isotope or without four-phonon scattering.", "The grains' walls are taken to scatter every phonon.", "The heat capacity and the diffusivity too are the vibrations' alone.", "The supercells' electrons are smeared by 0.2 eV, which weakens any anomaly that comes from the Fermi surface.", "Wavevectors q are in the reciprocal axes of the conventional cell.", "The remaining notes are on the crystal's structure and ground state.", "r²SCAN puts the magnetic metals Cr, Fe and Co too low in energy beside many of their compounds, so one that has been made can seem unstable, most of all where that element is among its competing phases."], "structure": {"origin_choice": 2, "cell": {"a": 11.498}, "sites": [["Nb", "48f", 0.4326, 0.125, 0.125], ["Cr", "16c", 0, 0, 0], ["Cr", "32e", 0.2034, 0.2034, 0.2034], ["C", "16d", 0.5, 0.5, 0.5]], "relaxed_in": "r²SCAN", "starting_structure": "a calculated one from the Materials Project"}, "values": {"conductivity_W_per_m_K": 16, "isotopically_pure_conductivity_W_per_m_K": 17, "conductivity_in_100_nm_grains_W_per_m_K": 7.9, "lattice_thermal_diffusivity_mm2_per_s": 6.1, "isochoric_heat_capacity_MJ_per_m3_K": 2.61, "heat_carriers": {"median_free_path_nm": 120, "median_speed_km_per_s": 3.7, "median_lifetime_ps": 27, "percent_of_heat_capacity_that_carries_half_the_heat": 0.85}, "frequency_below_which_heat_is_carried_cm-1": {"50%": 82, "90%": 167}, "percent_of_heat_by_frequency_cm-1": {"0 to 50": 19, "50 to 75": 24, "75 to 100": 14, "100 to 125": 14, "125 to 150": 15, "150 to 175": 6, "175 to 200": 3, "200 to 225": 1, "over 225": 4}, "percent_of_heat_by_branch": {"1": 18, "2": 20, "3": 27, "4": 3, "5": 3, "6": 1, "7 to 84": 28}, "modes_that_carry_the_most_heat": [{"branch": 3, "at": "q = (1/5, 1/5, 1/5)", "equivalent_wavevectors": 8, "frequency_cm-1": 71, "speed_km_per_s": 6.7, "lifetime_ps": 30, "percent_of_heat": 10.9}, {"branch": 7, "at": "q = (3/5, 1/5, 1/5)", "equivalent_wavevectors": 24, "frequency_cm-1": 128, "speed_km_per_s": 4.8, "lifetime_ps": 27, "percent_of_heat": 10.3}, {"branch": 3, "at": "q = (2/5, 0, 0)", "equivalent_wavevectors": 6, "frequency_cm-1": 82, "speed_km_per_s": 6.6, "lifetime_ps": 32, "percent_of_heat": 7.8}, {"branch": 2, "at": "q = (1/5, 1/5, 1/5)", "equivalent_wavevectors": 8, "frequency_cm-1": 39, "speed_km_per_s": 3.8, "lifetime_ps": 59, "percent_of_heat": 6.9}, {"branch": 1, "at": "q = (1/5, 1/5, 1/5)", "equivalent_wavevectors": 8, "frequency_cm-1": 39, "speed_km_per_s": 3.8, "lifetime_ps": 59, "percent_of_heat": 6.9}, {"branch": 3, "at": "q = (2/5, 2/5, 0)", "equivalent_wavevectors": 12, "frequency_cm-1": 110, "speed_km_per_s": 5.2, "lifetime_ps": 26, "percent_of_heat": 6.2}, {"branch": 2, "at": "q = (3/5, 1/5, 1/5)", "equivalent_wavevectors": 24, "frequency_cm-1": 72, "speed_km_per_s": 3.4, "lifetime_ps": 22, "percent_of_heat": 4.2}, {"branch": 2, "at": "q = (2/5, 2/5, 0)", "equivalent_wavevectors": 12, "frequency_cm-1": 63, "speed_km_per_s": 3.6, "lifetime_ps": 28, "percent_of_heat": 3.4}], "heat_capacity_weighted_anharmonic_linewidth_percent_of_frequency": 0.19, "cubic_forces_at_classical_thermal_displacements_percent_of_harmonic": 11, "four_phonon_percent_of_heat_carrying_phonons_scattering": 4, "tunnelling_percent_of_conductivity": 2}, "ground_state": {"method": "r²SCAN", "program": "dft", "energy_above_hull_meV_per_atom": 139, "magnetic_order": "none"}, "notes_on_the_results": {"notes": ["The conductivity would be 4% higher without four-phonon scattering, and unchanged in the relaxation-time approximation.", "Our own correction for the longest sound waves, which phono3py's mesh samples poorly, gives 19% of the conductivity.", "A separate calculation of its harmonic spectrum, by frozen waves, found no imaginary mode at its own wavevectors."]}, "run_times": {"this_property": ["Drawing of randomly displaced supercells: 1 s on 4 vCPUs (AMD EPYC).", "r²SCAN single point, 32 runs: from 67 s to 6.4 min (both of those: 84 atoms, 18 k-points) on 16 vCPUs, summing to 89 min.", "phono3py and FourPhonon, phonon Boltzmann transport with three-phonon scattering and randomly sampled four-phonon processes, after a fit of force constants to given forces (28 atoms, 125 three-phonon q-points): 63 s on 16 vCPUs (Intel Xeon).", "Together these used 24 vCPU-hours."]}}